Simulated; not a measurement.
{"formula": "MoSe2", "space_group": "P6_3/mmc", "property": "vacancy", "of": {"defect": "Mo vacancy", "charge": 0}, "method": {"name": "r²SCAN+rVV10 supercell, relaxed in a fixed cell", "program": "dft", "known_error": "In 25 pure metals the vacancy's energy was 0.3 eV from the measured one on average and up to 1.1 eV off, and five vacancies other than O's in compounds with a gap were 0.2 to 1.1 eV too low; no alloy or metallic compound was checked, and of magnetic compounds only two oxides, whose O vacancies were 0.3 and 0.9 eV too high."}, "notes": ["Those differ slightly, which adds to the error of any difference between the runs, and can by itself fail a check.", "It is in a supercell of 72 atoms that repeats every 11.5 Å.", "In the compound the chemical potential of Mo is at most its element's, and wherever it is lower, the vacancy costs less by as much.", "A hybrid might put the form with bonded anions lowest, since a functional without exact exchange favours holes that are spread out. HSE with 34.5% exact exchange and spin–orbit coupling puts the Te–Te pair of CdTe's Cd vacancy 0.52 eV under the tetrahedral form (Kavanagh et al., arXiv:2103.00984).", "Only the neutral defect was calculated, though in a crystal with a gap a charged one may cost less.", "The remaining notes are on the crystal's structure and ground state.", "A real form can lie above another if it is made at high pressure or temperature. DFT can also misrank two forms, as r²SCAN puts rutile above anatase, and hcp Co above bcc."], "caution": "The crystal's structure or ground state is in some doubt; see the notes after the results.", "values": {"formation_energy_with_its_atom_put_in_its_element_eV": 6.01, "the_same_with_no_atom_moved_eV": 6.21, "element_as": "bcc Mo (space group Im-3m)", "change_of_net_moment_muB": 4.0}, "structure": {"cell": {"a": 3.309, "c": 13.224}, "sites": [["Mo", "2b", 0, 0, 0.25], ["Se", "4f", "1/3", "2/3", 0.1248]], "relaxed_in": "r²SCAN+rVV10", "starting_structure": "a calculated one from the Materials Project"}, "ground_state": {"method": "r²SCAN+rVV10", "program": "dft", "energy_above_hull_meV_per_atom": 6, "magnetic_order": "none"}, "notes_on_the_results": {"notes": ["Relaxing moves the nearest atoms: 6 Se by 0.06 Å inwards.", "The crystal's gap in r²SCAN+rVV10 is 1.06 eV, and the vacancy leaves 6.0 empty states in it, about 0.4 eV above the valence band (from −0.2 to 0.7 eV in this cell).", "A learned potential (PET-OMat) gave DFT its first guess, and found no other low minimum by pushing the atoms around this vacancy. Five further starting structures for DFT had a new bond or two between the vacancy's anions. Those gave no clearly lower form. Also relaxed: the same site from a starting structure with bonded anions, 0.05 eV higher (its largest move is Mo's 0.08 Å); the same site from a starting structure with bonded anions, 0.12 eV higher (its largest move is Se's 0.18 Å); the same site from a starting structure with bonded anions, 0.21 eV higher (its largest move is Se's 0.52 Å and its shortest new contact is Se–Se at 2.42 Å).", "The remaining notes are on the crystal's structure and ground state.", "The crystal lies 6 meV per atom above another structure of this formula, one from the Materials Project in space group R3m.", "At its size, the gap in r²SCAN+rVV10 is typically 20 to 40% too narrow, by our tests, and can be under half the real one."]}, "run_times": {"this_property": ["The learned potential PET-OMat, relaxations of a supercell with a vacancy (71 atoms, 1 defect position): 25 s on 16 vCPUs (Intel Xeon).", "r²SCAN+rVV10 relaxation in a fixed cell, 11 runs (2×2×2 k-mesh): from 33 s (72 atoms, 4 steps) to 3.9 min (71 atoms, spin-polarised, 8 steps) on 16 vCPUs (AMD EPYC), summing to 23 min.", "r²SCAN+rVV10 single point, 22 runs (71 atoms): from 47 s to 3.5 min (both of those: 2×2×2 k-mesh, spin-polarised) on 16 vCPUs (AMD EPYC), summing to 37 min.", "r²SCAN+rVV10 single point, 2 runs (6 atoms): 5 s (96 k-points) and 7 s (216 k-points) on 4 vCPUs (AMD EPYC).", "r²SCAN+rVV10 single point, with its SCF unconverged (71 atoms, 2×2×2 k-mesh, spin-polarised): 31 min on 16 vCPUs (AMD EPYC).", "r²SCAN+rVV10 single point (71 atoms, 2×2×2 k-mesh, spin-polarised): 33 min on 32 vCPUs (Intel Xeon).", "Together these used 42 vCPU-hours.", "Its runs, timed or not, include those on the perfect crystal, but not any shared ones behind its element's energy."]}}